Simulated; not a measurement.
{"formula": "SrCuScS3", "space_group": "Cmcm", "property": "Seebeck coefficient against doping and temperature", "of": {"carriers": "holes"}, "method": {"name": "Boltzmann equation at a constant relaxation time, on HSE06's bands with spin–orbit coupling", "program": "The DFT code and BoltzTraP2 26.3.1", "known_error": "In our only tests with gaps over 1 eV in r²SCAN, on three oxides and TiCoSb, whose gaps reach 2.2 eV, it fell short of all 14 measured coefficients, typically by a third. Our tests had bands that were fitted to HSE06's levels at fewer k-points. Our checks add no k-points between the lines that a note describes, so a value can occasionally be off by several times what they show, above all where many bands cross near an edge, as in a supercell."}, "notes": ["Each mass is that of one parabolic band with as many holes and the same conductivity or Seebeck coefficient.", "The values without an axis are for grains of all orientations side by side.", "While one sign of carrier conducts, the coefficient depends on how the relaxation time changes with energy, and not on its length. The second set of values has scattering in proportion to the density of states, which in doped crystals missed measurements by more, nearly always falling short, and sometimes had the wrong sign.", "Doping only moves the Fermi level in the static crystal's bands, which is crude at 10²¹ per cm³. Phonon drag and polarons are left out, and whether the crystal can be so doped or so heated isn't calculated.", "The remaining notes are on the crystal's structure and ground state.", "r²SCAN puts Cu's and Ag's filled d levels too high, so such a compound's gap is typically 0.6 to 1.1 eV too narrow, and can close."], "values": {"net_doping_per_cm3": [1e+18, 1e+19, 1e+20, 1e+21], "seebeck_coefficient_microvolt_per_K": {"300 K": [479, 288, 139, 55], "600 K": [615, 418, 237, 100], "900 K": [688, 491, 299, 134]}, "seebeck_coefficient_with_scattering_by_density_of_states_microvolt_per_K": {"300 K": [402, 209, 60, 17], "600 K": [514, 318, 141, 42], "900 K": [588, 390, 203, 68]}, "seebeck_coefficient_by_axis_microvolt_per_K": {"a": {"300 K": [462, 270, 120, 53], "600 K": [596, 400, 222, 98], "900 K": [677, 480, 290, 135]}, "b": {"300 K": [484, 292, 136, 52], "600 K": [610, 413, 230, 108], "900 K": [690, 492, 302, 150]}, "c": {"300 K": [520, 328, 171, 57], "600 K": [646, 449, 259, 99], "900 K": [702, 504, 309, 128]}}, "conductivity_over_relaxation_time_1e18_per_ohm_m_s": {"300 K": [0.038, 0.37, 3.2, 25], "600 K": [0.031, 0.31, 2.9, 24], "900 K": [0.027, 0.27, 2.6, 22]}, "conductivity_over_relaxation_time_by_axis_1e18_per_ohm_m_s": {"a": {"300 K": [0.07, 0.68, 5.2, 34], "600 K": [0.049, 0.48, 4.4, 33], "900 K": [0.039, 0.39, 3.7, 31]}, "b": {"300 K": [0.016, 0.16, 1.4, 8.9], "600 K": [0.013, 0.13, 1.2, 9.1], "900 K": [0.011, 0.11, 1.1, 9.0]}, "c": {"300 K": [0.028, 0.28, 3.1, 33], "600 K": [0.031, 0.32, 3.2, 31], "900 K": [0.03, 0.3, 3.0, 28]}}, "undoped_seebeck_coefficient_microvolt_per_K": {"900 K": -186}, "undoped_seebeck_coefficient_with_scattering_by_density_of_states_microvolt_per_K": {"900 K": -614}, "undoped_seebeck_coefficient_by_axis_microvolt_per_K": {"a": {"900 K": -305}, "b": {"900 K": -496}, "c": {"900 K": 294}}, "undoped_conductivity_over_relaxation_time_1e18_per_ohm_m_s": {"900 K": 4.4e-05}, "undoped_conductivity_over_relaxation_time_by_axis_1e18_per_ohm_m_s": {"a": {"900 K": 7.3e-05}, "b": {"900 K": 2.6e-05}, "c": {"900 K": 3.5e-05}}, "undoped_carriers_of_each_sign_per_cm3": {"900 K": 680000000000000.0}, "fermi_level_below_the_valence_band_top_eV": {"300 K": [-0.08, -0.01, 0.07, 0.25], "600 K": [-0.23, -0.1, 0.03, 0.23], "900 K": [-0.41, -0.23, -0.04, 0.2]}, "conductivity_mass_in_electron_masses": {"300 K": [0.74, 0.76, 0.87, 1.1], "600 K": [0.91, 0.92, 0.96, 1.2], "900 K": [1.0, 1.1, 1.1, 1.3]}, "seebeck_mass_in_electron_masses": {"300 K": [0.9, 0.92, 1.2, 1.8], "600 K": [1.3, 1.3, 1.4, 1.8], "900 K": [1.5, 1.5, 1.6, 1.7]}, "highest_power_factor_over_relaxation_time_1e10_W_per_m_K2_s": {"300 K": 7.6, "600 K": 24, "900 K": 41}, "doping_at_that_power_factor_per_cm3": {"300 K": 4e+20, "600 K": 7e+20, "900 K": 8e+20}, "seebeck_coefficient_at_that_power_factor_microvolt_per_K": {"300 K": 83, "600 K": 115, "900 K": 146}, "with_a_coefficient_of_at_least_100_microvolt_per_K": {"highest_power_factor_over_relaxation_time_1e10_W_per_m_K2_s": {"300 K": 7.4}, "doping_at_that_power_factor_per_cm3": {"300 K": 2e+20}, "seebeck_coefficient_at_that_power_factor_microvolt_per_K": {"300 K": 102}}, "gap_of_these_bands_eV": 1.88}, "structure": {"cell": {"a": 3.827, "b": 12.906, "c": 9.744}, "sites": [["Sr", "4c", 0, 0.2522, 0.25], ["Cu", "4c", 0, 0.5292, 0.25], ["Sc", "4a", 0, 0, 0], ["S", "4c", 0, 0.9275, 0.25], ["S", "8f", 0, 0.3679, 0.5587]], "relaxed_in": "r²SCAN", "starting_structure": "a calculated one, made by putting other elements into a structure from the Materials Project or the Crystallography Open Database and relaxing it with the learned potential PET-OMat"}, "ground_state": {"method": "r²SCAN", "program": "dft", "energy_above_hull_meV_per_atom": 0, "magnetic_order": "none"}, "notes_on_the_results": {"notes": ["HSE06's levels were calculated at every k-point. A rough fit to them, from r²SCAN's bands, served only to choose the first of those k-points.", "The bands have a gap of 1.88 eV, against a gap of 1.15 eV in r²SCAN with spin–orbit coupling.", "Within 0.3 eV of their top, the valence bands have maxima at Γ (one valley), at Γ (one valley, 0.08 eV lower) and at Γ (one valley, 0.26 eV lower).", "The sums count the calculated bands' states within 1.2 eV of the band edges, with BoltzTraP2's limit on the Fermi function's argument (fd._FD_XMAX) set to 60. For the second set, our script finds the mean squared velocity at each energy in bins of 0.005 meV, on up to eight randomly shifted k-meshes.", "BoltzTraP2 interpolated the bands from 786 k-points that symmetry leaves distinct, and misses further points near the edges by about 1 meV. The crystal's lattice planes lie up to 9.7 Å apart, so each k-point near a band edge was put on a line of 16 across the zone, at right angles to those planes. As a check, the sums were repeated with lines of half as many, and with a Fourier series that is smoother from one line to the next, each time with other random shifts. That changes the given tables of Seebeck coefficients and conductivities by 1% or less, with a coefficient's size taken as at least 86 μV/K and at most 500.", "The undoped values hang on the gap, and the coefficient above all on the assumption that electrons and holes have the same relaxation time. At 900 K they hold only for a perfect crystal, since a real one's defects can outnumber so few carriers. At 300 and 600 K so few carriers cross the gap that they aren't given.", "The highest power factor is sought among the dopings of 10¹⁷ to 10²¹ per cm³ that give the coefficient the carriers' own sign, and leave the Fermi level within 0.5 eV of the gap. At 300 K its coefficient is under 100 μV/K in size, so the carriers' own conduction of heat would leave a poor thermoelectric."]}, "run_times": {"this_property": ["r²SCAN+SOC single point with band energies, 6 runs (12 atoms, 48 k-points): from 12 s (bands at 9 k-points) to 32 s (bands at 92 k-points) on 16 vCPUs, summing to 1.8 min.", "Gaussian-process model of a hybrid's correction to the bands, 3 runs: 1 to 2 s each on 4 vCPUs (AMD EPYC), summing to 4 s.", "HSE06+SOC single point with band energies, 2 runs (12 atoms, 20 k-points, light settings): 78 s (bands at 12 k-points) and 1.9 min (bands at 18 k-points) on 16 vCPUs (AMD EPYC).", "HSE06+SOC single point with band energies, 7 runs (12 atoms, 20 k-points, light settings): from 24 min to 54 min (both of those: bands at 123 k-points) on 16 vCPUs (Intel Xeon), summing to 3.6 h.", "BoltzTraP2, band interpolation and Boltzmann transport, 3 runs (12 atoms, 9 bands): from 18 s (786 irreducible k-points) to 19 s (415 irreducible k-points) on 4 vCPUs (AMD EPYC), summing to 56 s.", "BoltzTraP2, band interpolation and search for valleys (12 atoms, 9 bands, 170 irreducible k-points): 4 s on 4 vCPUs (AMD EPYC).", "Together these used 59 vCPU-hours."]}}